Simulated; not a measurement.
{"formula": "RbAuF6", "space_group": "R-3", "property": "Seebeck coefficient against doping and temperature", "of": {"carriers": "electrons"}, "method": {"name": "Boltzmann equation at a constant relaxation time, on r²SCAN's bands with spin–orbit coupling", "program": "The DFT code and BoltzTraP2 26.3.1", "known_error": "In our only tests with gaps over 1 eV in r²SCAN, on three oxides and TiCoSb, whose gaps reach 2.2 eV, it fell short of all 14 measured coefficients, typically by a third."}, "notes": ["BoltzTraP2 interpolated the bands from 80 k-points that symmetry leaves distinct, and misses further points near the edges by about 1 meV.", "Each mass is that of one parabolic band with as many electrons and the same conductivity or Seebeck coefficient.", "The values without an axis are for grains of all orientations side by side.", "While one sign of carrier conducts, the coefficient depends on how the relaxation time changes with energy, and not on its length. The second set of values has scattering in proportion to the density of states, which in doped crystals missed measurements by more, nearly always falling short, and sometimes had the wrong sign.", "Doping only moves the Fermi level in the static crystal's bands, which is crude at 10²¹ per cm³. Phonon drag and polarons are left out, and whether the crystal can be so doped or so heated isn't calculated.", "The remaining notes are on the crystal's structure and ground state.", "In our tests on compounds of Rh, Ir, Pd, Pt or Au with oxygen or a halogen, the gap in r²SCAN was typically 30 to 50% narrower than HSE06's, which may itself be too wide."], "caution": "Some of these results are doubtful; see the notes after them.", "values": {"net_doping_per_cm3": [1e+18, 1e+19, 1e+20, 1e+21], "seebeck_coefficient_microvolt_per_K": {"300 K": [-847, -648, -450, -251], "600 K": [-875, -676, -478, -278], "900 K": [-883, -684, -486, -285]}, "seebeck_coefficient_with_scattering_by_density_of_states_microvolt_per_K": {"300 K": [-830, -632, -434, -238], "600 K": [-868, -670, -471, -271], "900 K": [-878, -680, -481, -281]}, "seebeck_coefficient_by_axis_microvolt_per_K": {"a": {"300 K": [-836, -638, -439, -240], "600 K": [-868, -669, -471, -270], "900 K": [-878, -679, -481, -280]}, "c": {"300 K": [-866, -667, -469, -270], "600 K": [-885, -687, -488, -287], "900 K": [-889, -691, -492, -291]}}, "conductivity_over_relaxation_time_1e18_per_ohm_m_s": {"300 K": [0.0026, 0.026, 0.26, 2.5], "600 K": [0.0017, 0.017, 0.17, 1.6], "900 K": [0.0012, 0.012, 0.12, 1.1]}, "conductivity_over_relaxation_time_by_axis_1e18_per_ohm_m_s": {"a": {"300 K": [0.0025, 0.025, 0.25, 2.4], "600 K": [0.0015, 0.015, 0.15, 1.4], "900 K": [0.001, 0.01, 0.1, 0.97]}, "c": {"300 K": [0.0029, 0.029, 0.29, 2.8], "600 K": [0.002, 0.02, 0.2, 2.0], "900 K": [0.0015, 0.015, 0.15, 1.5]}}, "fermi_level_above_the_conduction_band_bottom_eV": {"300 K": [-0.21, -0.15, -0.09, -0.03], "600 K": [-0.46, -0.34, -0.22, -0.1], "900 K": [-0.72, -0.54, -0.36, -0.18]}, "conductivity_mass_in_electron_masses": {"300 K": [11, 11, 11, 11], "600 K": [17, 17, 17, 18], "900 K": [24, 24, 24, 25]}, "seebeck_mass_in_electron_masses": {"300 K": [15, 15, 15, 15], "600 K": [9.6, 9.6, 9.5, 9.2], "900 K": [6.8, 6.8, 6.8, 6.5]}, "highest_power_factor_over_relaxation_time_1e10_W_per_m_K2_s": {"300 K": 16, "600 K": 12, "900 K": 9.2}, "doping_at_that_power_factor_per_cm3": {"300 K": 1e+21, "600 K": 1e+21, "900 K": 1e+21}, "seebeck_coefficient_at_that_power_factor_microvolt_per_K": {"300 K": -251, "600 K": -278, "900 K": -285}, "gap_of_these_bands_eV": 2.82}, "structure": {"cell": {"a": 7.623, "c": 7.556}, "sites": [["Rb", "3a", 0, 0, 0], ["Au", "3b", 0, 0, 0.5], ["F", "18f", 0.0558, 0.2234, 0.6505]], "relaxed_in": "r²SCAN", "starting_structure": "a calculated one from the Materials Cloud three-dimensional crystals database, as copied in the data set Massive Atomic Diversity"}, "ground_state": {"method": "r²SCAN", "program": "dft", "energy_above_hull_meV_per_atom": 0, "magnetic_order": "none"}, "notes_on_the_results": {"notes": ["The electrons are so heavy that they may hop rather than move in bands, which the calculation assumes.", "The bands have a gap of 2.82 eV, against a gap of 2.87 eV without spin–orbit coupling.", "Within 0.3 eV of their bottom, the conduction bands have minima at the zone-boundary point k = (0.5, 0.5, 0) (one valley), at the zone-boundary point k = (0, 1, 0.5) (one valley, 0.03 eV higher) and at Γ (one valley, 0.08 eV higher). Here k is in the reciprocal axes of the conventional cell. Valleys with a barrier of under 15 meV between them count as one.", "The highest power factor is sought among the dopings of 10¹⁷ to 10²¹ per cm³ that give the coefficient the carriers' own sign, and leave the Fermi level within 0.5 eV of the gap. At 300, 600 and 900 K it is still rising at one of those limits."]}, "run_times": {"this_property": ["r²SCAN+SOC single point with band energies, 2 runs (8 atoms, 81 k-points): 8 s (bands at 52 k-points) and 9 s (bands at 56 k-points) on 16 vCPUs (AMD EPYC).", "BoltzTraP2, band interpolation and Boltzmann transport (8 atoms, 8 bands, 80 irreducible k-points): 4 s on 4 vCPUs (AMD EPYC).", "BoltzTraP2, band interpolation and search for valleys (8 atoms, 8 bands, 80 irreducible k-points): 2 s on 4 vCPUs (AMD EPYC).", "Together these used 4.9 vCPU-minutes."]}}